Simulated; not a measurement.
{"formula": "Na3SbS4", "space_group": "P-42_1c", "property": "the optical frequencies, with the atoms that move in each", "method": {"name": "lattice dynamics at Γ, starting from the crystal as relaxed in RPBE", "program": "our DFT code", "run_in": "RPBE", "as_run": ["Our DFT code calculated the vibrations at Γ by perturbation theory in RPBE, for the relaxed crystal."], "in_general": "The harmonic frequencies at the zone centre of the primitive cell are calculated in the ground state's own method and magnetic order, for a metal or an insulator. They leave out the longitudinal shift, anharmonicity and the rest of the zone, so they can't show that a crystal is stable. Against 15 or more crystals' measurements, r²SCAN's and HSE06's highest frequency was typically 2 or 3% off, more if soft. Our DFT code gives the force constants, or VASP the forces on displaced atoms, from which our own scripts take them. The scripts impose the crystal's symmetry and the acoustic sum rule, and find the modes."}, "notes": ["Our DFT code calculated the vibrations at Γ by perturbation theory in RPBE, for the relaxed crystal."], "caution": "Some of these results are doubtful; see the notes after them.", "values": {"lowest_optical_vibration_at_Γ_in_cm⁻¹": -8, "highest_vibration_at_Γ_without_the_longitudinal_shift_in_cm⁻¹": 369}, "structure": {"cell": {"a": 7.406, "c": 7.61}, "sites": [["Na", "2a", 0, 0, 0], ["Na", "4d", 0, 0.5, 0.1012], ["Sb", "2b", 0, 0, 0.5], ["S", "8e", 0.1666, 0.2041, 0.3225]], "relaxed_in": "RPBE", "starting_structure": "a measured one from the Crystallography Open Database"}, "notes_on_the_results": {"notes": ["Optical vibrations at Γ in cm⁻¹, each with the element that has the largest share of its kinetic energy: 8i (×2, 52% S), 34 (×2, 83% Na), 42 (83% Na), 50 (×2, 55% S), 51 (98% Na), 63 (54% Sb), 67 (×2, 37% Na), 85 (×2, 54% S), 96 (98% S), 106 (79% Na), 107 (89% Na), 112 (52% S), 113 (×2, 75% Na), 118 (59% S), 122 (×2, 86% Na), 123 (83% Na), 139 (100% S), 144 (×2, 66% Na), 151 (×2, 81% Na), 153 (67% S), 161 (87% S), 164 (89% S), 178 (80% S), 180 (×2, 69% S), 184 (95% S), 199 (×2, 71% S), 342 (100% S), 343 (100% S), 355 (77% S), 356 (×2, 77% S), 368 (73% S), 369 (×2, 72% S). In a polar crystal these are the transverse frequencies.", "The lowest frequency is too near zero to tell whether the crystal would distort, since for such a vibration a real one under 31 cm⁻¹ can't be told from an imaginary one.", "By site, the lowest vibration's kinetic energy is 52% S and 36% Na1.", "With an imaginary vibration, no element's frequency in step with its copies is given, nor the root mean square of all."], "on_the_method": {"caveats": ["The lowest frequency is too near zero to tell whether the crystal would distort, since for such a vibration a real one under 31 cm⁻¹ can't be told from an imaginary one."]}}, "run_times": {"this_calculation": ["Our DFT code, RPBE DFPT Γ-point phonons with their ground state (16 atoms, 36 k-points): 38 s on 16 vCPUs (Intel Xeon)."]}}